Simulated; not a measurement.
{"formula": "Cs2Rb2BeSb2", "space_group": "R-3m", "property": "refractive index and optical absorption", "method": {"name": "r²SCAN+rVV10 by independent particles, moved to HSE06's gap, without excitons, local fields, phonons or spin–orbit coupling", "program": "dft", "known_error": "In our tests on 54 crystals with direct gaps over 1.2 eV, it missed the refractive index measured below the gap by 3% on average, while Abbe numbers were about a quarter too high, and absorption near the edge was often only half the measured."}, "notes": ["If p, d or f levels of Sb form a band edge, spin–orbit coupling mixes them, which can brighten a weak or forbidden transition, though not one that parity forbids.", "The onsets share the error of HSE06's gap. In our tests on 150 semiconductors to which it gave 1 to 4 eV, HSE06 missed the measured gap by 0.3 eV on average, and was up to about 1 eV too narrow in ionic ones.", "The remaining notes are on the crystal's structure and ground state.", "The gap in r²SCAN+rVV10 is typically 20 to 30% too narrow, by our tests."], "caution": "Some of these results are doubtful; see the notes after them.", "values": {"refractive_index_at_long_wavelengths": 2.27, "electronic_permittivity": 5.17, "refractive_index_at_589_nm": 2.83, "refractive_index_at_589_nm_by_polarisation": {"across c": 2.5, "along c": 3.41}, "birefringence_at_long_wavelengths": 0.373, "birefringence_at_589_nm": 0.91, "abbe_number": null, "onset_of_direct_absorption_at_1_per_μm_eV": 2.1, "onset_above_band_gap_eV": 0.58, "onset_of_direct_absorption_at_10_per_μm_eV": 2.35, "direct_absorption_at_589_nm_per_μm": 1.0, "efficiency_of_an_ideal_solar_cell_0.5_μm_thick_by_direct_absorption_percent": 15.2}, "structure": {"cell": {"a": 6.189, "c": 29.685}, "sites": [["Cs", "6c", 0, 0, 0.2063], ["Rb", "6c", 0, 0, 0.3665], ["Be", "3a", 0, 0, 0], ["Sb", "6c", 0, 0, 0.0764]], "relaxed_in": "r²SCAN+rVV10", "starting_structure": "a calculated one from the Open Quantum Materials Database"}, "ground_state": {"method": "r²SCAN+rVV10", "program": "dft", "energy_above_hull_meV_per_atom": 9, "magnetic_order": "none"}, "notes_on_the_results": {"notes": ["Every transition is moved up by 0.29 eV, which makes the least direct gap 1.65 eV, as in HSE06. The band gap in HSE06 is 1.53 eV, and without phonons nothing is absorbed between the two.", "The transition across r²SCAN+rVV10's least direct gap, at Γ, is forbidden or nearly so: its Kane energy 2|p|²/m is under 0.01 eV. The first transition at that point whose mean Kane energy is 1 eV or more lies 0.77 eV higher.", "Direct absorption that is under 1 per μm, but can still matter in a thick piece, begins at the least direct gap of 1.65 eV.", "The polarisations' onsets lie close together: their spread, from where one reaches 1 per μm to where all do, is 0.04 eV.", "Up to 9 eV, the mean ε₂, smoothed by 0.1 eV, has peaks of 4.9 at 2.5 eV, 9.3 at 3.1 eV, 6.4 at 3.8 eV and 5.6 at 4.7 eV.", "Light of 589 nm lies above the direct gap, so the index there is the real part of a complex one, which we haven't tested and which can change fast with the wavelength. The mean index rises by 0.2061 from 656 to 486 nm, for an Abbe number of 8.9, which doesn't count, since the crystal absorbs at or near those wavelengths.", "Sunlight (AM1.5G) offers 28.2 mA/cm² above the band gap of 1.53 eV, of which a film 500 nm thick on a mirror, with no reflection at its front, absorbs 13.7 by direct transitions. With only the radiative loss of a perfect absorber with that gap, a film's efficiency would be 15.2%.", "Spin–orbit coupling, which is left out, narrows the least direct gap by 0.18 eV, and may move the onsets by as much. The absorption at 589 nm could then be much stronger."]}, "run_times": {"this_property": ["HSE06 single point with band energies (7 atoms, 49 k-points, bands at 4 k-points): 10 s on 16 vCPUs (AMD EPYC).", "r²SCAN+rVV10 single point with independent-particle optics (7 atoms, 64 k-points, 88 bands, k·p interpolation between the k-points): 40 s on 4 vCPUs (Intel Xeon).", "r²SCAN+rVV10 single point with independent-particle optics (7 atoms, 64 k-points, 1 k-point for the optics, 14 empty bands): 29 s on 4 vCPUs (Intel Xeon).", "Together these used 7.3 vCPU-minutes."]}}